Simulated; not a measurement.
{"formula": "LaRuPdGe2", "space_group": "I-4m2", "property": "optical response and colour of a metal", "method": {"name": "r²SCAN", "program": "dft", "known_error": "In our tests on 21 metals, its reflectance near 633 nm missed the measured one by 4 percentage points in the median, but by 19 to 28 in copper, TiN and AuAl₂, and in an earlier test by 38 in VN."}, "notes": ["The spectrum is that of independent particles, without local fields or spin–orbit coupling. The free electrons' damping isn't calculated, but taken as 0.1 eV. The transitions between bands are smeared by 0.1 eV, and their lifetimes, which would smooth peaks and dips, are left out.", "A reflectance is a flat surface's at normal incidence, and the colour is that of its mirror reflection in daylight. They and ε are means over polarisations. The film is free-standing and has that mean ε, and the sunlight is AM1.5G. The sphere is far smaller than the wavelength, and a value for a range is a mean over photon energy.", "r²SCAN misplaces the f levels of La, so the transitions from or to them are unreliable.", "The lowest plasmon is taken as the first energy at which ε₁ rises through zero with an ε₂ under 2, or under 5 if that zero is sharp. The strongest peak of energy loss can lie far higher. Over 8 eV ε₁ often grazes zero, so the plasmon can be many eV wide, and another zero could have counted. Its energy hasn't been tested against measurement."], "structure": {"cell": {"a": 4.201, "c": 10.751}, "sites": [["La", "2a", 0, 0, 0], ["Ru", "2c", 0, 0.5, 0.25], ["Pd", "2d", 0, 0.5, 0.75], ["Ge", "4e", 0, 0, 0.3732]], "relaxed_in": "r²SCAN", "starting_structure": "a calculated one from the Alexandria database"}, "values": {"unscreened_plasma_energy_of_free_electrons_eV": 3.87, "least_unscreened_plasma_energy_over_polarisations_eV": 3.14, "polarisation_of_plasmon_and_onset": "along c", "lowest_plasmon_eV": 14.24, "interband_onset_eV": null, "reflectance_percent": {"450 nm": 39, "550 nm": 44, "633 nm": 53, "650 nm": 54}, "permittivity_at_633_nm": {"ε1": -3.0, "ε2": 17}, "interband_ε2": {"0.5 eV": 37, "0.75 eV": 28, "1 eV": 28, "1.25 eV": 20, "1.5 eV": 18, "2 eV": 16, "3 eV": 12, "5 eV": 9.8}, "plasmonic_quality_−ε1/ε2_at_633_nm": 0.18, "colour_CIELAB": {"L*": 74, "a*": 3, "b*": 6, "C*": 7}, "sunlight_absorbed_by_an_opaque_piece_percent": 47, "daylight_through_a_10_nm_film_percent": 33, "width_of_hyperbolic_range_eV": 0.0, "absorption_of_a_small_sphere_in_water_um2_per_um3": {"400 to 700 nm": 17, "700 to 1350 nm": 6.5}, "mean_interband_ε2_from_800_to_2500_nm": 25}, "ground_state": {"method": "r²SCAN", "program": "dft", "energy_above_hull_meV_per_atom": 43, "magnetic_order": "none"}, "notes_on_the_results": {"notes": ["The free electrons' plasma energy is 3.87 eV (3.1 across c and 5.0 along c). The plasmon is given for light polarised along c, where the crystal conducts best. That polarisation's ε₁ first rises through zero at 1.70 eV, but with an ε₂ of 11 that is too damped to count as a plasmon. The lowest zero that is sharp, or has little loss, is the plasmon at 14.24 eV.", "Up to 8 eV, the mean ε₂ of the transitions between bands has local peaks of 24 at 1.8 eV and 9.8 at 5.1 eV. For light polarised along c, the ε₂ of the transitions between bands is already over 1 at 0.3 eV, the lowest energy that is looked at, so no onset is given. A clear window, in which it stays under 1 just above the plasmon, is looked for only where the plasmon lies under 5 eV.", "At 633 nm, by axis, ε is −5.2 + 21i across c and 1.3 + 9.8i along c. Depending on the polarisation, it reflects 59% across c and 39% along c, a contrast of 20 points.", "The absorption of a small sphere of it in water has no strong, clear peak between 0.5 and 5 eV, but rises to 43 μm² per μm³ by 5 eV. The sphere's plasmon needs ε₁ near −3.5 and a small ε₂.", "From 0.50 eV to 1.69 eV, ε₁ is negative for one polarisation and positive for another, and that is the widest of several such stretches. But to count as hyperbolic it has to be larger in size than ε₂ in both, and no such range is 0.05 eV wide. Within that stretch it comes nearest at 0.73 eV, where ε is 18 + 31i across c and −48 + 33i along c."]}, "run_times": {"this_property": ["r²SCAN single point with independent-particle optics (5 atoms, 600 k-points, 89 bands, k·p interpolation between the k-points): 65 s on 4 vCPUs (AMD EPYC)."]}}